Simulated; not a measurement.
{"formula": "Fe4Al3Si", "space_group": "P4/mmm", "property": "electric field gradients and quadrupole couplings", "method": {"name": "r²SCAN", "program": "dft", "known_error": "In our tests on 74 crystals, none a known magnet or with a U, 83 quadrupole couplings lay typically 10% from the measured ones, but small ones can be far off, and in four salts with nearly degenerate d orbitals Fe's Mössbauer splittings were mostly 1.6 to 3 times too large."}, "notes": ["The gradients are for atoms at rest. Vzz is the tensor's principal value of largest size. A coupling is the size of eQVzz/h, for the isotope's tabulated quadrupole moment Q (Stone, IAEA, INDC(NDS)-0833, 2021). A site's number counts its element's sites in the structure's order.", "The gradients are those of the magnetic state, whose order, uneven filling of the orbitals or slight distortion can give a site a gradient or an asymmetry that the structure's symmetry forbids. Where it makes a site's atoms differ, the largest is given. An NQR line leaves out the hyperfine field of that order, which would split it.", "The remaining notes are on the crystal's structure and ground state.", "r²SCAN puts the magnetic metals Cr, Fe and Co too low in energy beside many of their compounds, so one that has been made can seem unstable, most of all where that element is among its competing phases.", "r²SCAN can give a metal moments that are too large, or that the real one lacks, and can choose the wrong order."], "caution": "Some of these results are doubtful; see the notes after them.", "structure": {"cell": {"a": 2.743, "c": 12.611}, "sites": [["Fe", "2g", 0, 0, 0.1407], ["Fe", "2g", 0, 0, 0.3947], ["Al", "1c", 0.5, 0.5, 0], ["Al", "2h", 0.5, 0.5, 0.2784], ["Si", "1d", 0.5, 0.5, 0.5]], "relaxed_in": "r²SCAN", "starting_structure": "a calculated one from the Alexandria database"}, "values": {"sites": {"Fe1": {"Vzz_1e21_V_per_m2": 1.51, "asymmetry": 0.0}, "Fe2": {"Vzz_1e21_V_per_m2": 1.35, "asymmetry": 0.0}, "Al1": {"Vzz_1e21_V_per_m2": -0.68, "asymmetry": 0.0, "Vzz_axis": "along c", "isotope": "27Al", "quadrupole_coupling_size_MHz": 2.42, "highest_NQR_line_MHz": 0.725}, "Al2": {"Vzz_1e21_V_per_m2": 0.44, "asymmetry": 0.0, "Vzz_axis": "along c", "isotope": "27Al", "quadrupole_coupling_size_MHz": 1.54, "highest_NQR_line_MHz": 0.463}, "Si": {"Vzz_1e21_V_per_m2": -0.91, "asymmetry": 0.0}}}, "ground_state": {"method": "r²SCAN", "program": "dft", "energy_above_hull_meV_per_atom": 30, "magnetic_order": "antiferromagnetic"}, "notes_on_the_results": {"notes": ["By Löwdin's projections, Al1's p orbital along the axis of Vzz holds 0.94 electrons, and the two across it 0.81 each on average; Al2's p orbital along the axis of Vzz holds 0.84 electrons, and the two across it 0.81 each on average. These counts move charge from anions to cations, so they compare only between sites with like neighbours, and to about 0.03 electron. In our tests an imbalance of under 0.2 electron followed the gradient poorly.", "At Fe1, Fe2 and Si, a coarser mesh of k-points may change the gradient by up to a quarter, or by 0.04 × 10²¹ V/m² where it is small."]}, "run_times": {"this_property": ["r²SCAN single point with electric field gradients, 2 runs (16 atoms, spin-polarised): 19 s (450 k-points) and 29 s (1,024 k-points) on 16 vCPUs (AMD EPYC).", "r²SCAN single point (16 atoms, 450 k-points, spin-polarised): 33 s on 16 vCPUs (AMD EPYC).", "Together these used 22 vCPU-minutes."]}}